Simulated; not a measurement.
{"series": "Wet etching by H₂SO₅, as an oxidant, with 3 further water molecules: Ge–GeH₃, with H or OH on the centre", "what_changes": "the number of OH groups on the centre", "about": "These values are gathered from the members' own records, and the series may have further members that aren't given here. A pair of members is compared in the methods that have both. The methods disagree on it if two put it in opposite orders, each by more than any stated margin, and it's otherwise too close to tell if one is within that margin. Signs are counted likewise. A percentage is null where the mean size is within the margin. Agreement between methods doesn't show that they're right.", "quantities": [{"quantity": "the free-energy barrier at 25 °C, in kJ/mol, as the largest rise from the separate reactants, their complex or an intermediate", "methods_and_checks": ["Each cluster is a free molecule, whose name gives the bond that breaks after a dash, or as atoms 1 and 2 of its SMILES, and one step's rate isn't a film's etch rate. The functionals' values are def2-TZVPD single points by PySCF 2.15.1, in SMD water unless another continuum is named, on B3LYP-D4's structures, which a learned potential proposed, and with B3LYP-D4's vibrations. Any CCSD(T) is Psi4 1.11's DLPNO, with MP2's correction to the basis limit and ωB97M-V's solvation. The separate reactants are the cluster alone, and the etchant with its waters, each at 1 mol/L but for water, which is pure. Every method's barrier is along the path whose top is the lowest found by ωB97M-V, though it may start from a minimum beside that path, and every method's highest free energy is on that same path, which needn't be the lowest by the other methods. These calculations missed their check against measurements. ωB97M-V's barriers are 13 kJ/mol (17%) off on average for molecules in water, and order 49 of 53 clearly different pairs rightly, but its differences are about as far off as the measured ones are large. Against films' etch rates it's 27 kJ/mol (30%) off for Si, Ge and their compounds, and 44 (54%) too low for metals' oxides. It orders only 24 of 35 clear pairs of films rightly, and wrongly makes nitride faster than silica in dilute HF, and Ge slower than Si in H₂O₂.", "In our oxidations by peroxides, ωB97M-V is on average 14 kJ/mol (about 12% of the barrier) above CCSD(T) at 100 highest saddles whose O–O is over 1.7 Å, by up to 49, but on average level with it at 292 shorter ones. So a barrier with a long O–O is probably too high, and its choice between two mechanisms with unlike O–O lengths is unreliable.", "The products' complex is the lowest oxidised form that was found, which may lie further steps beyond the last saddle.", "The etchant's parts start together, and the cost of bringing them together from a dilute bath is left out."], "members": [{"member": "GeH₃–GeH₃", "note": "Oxidation in one step. Its zero leaves out the coming together of HSO₅⁻ and H₃O⁺ from a dilute bath, whose free energy is +20 kJ/mol by ωB97M-V at 1 mol/L, from three waters round each. Its record lists a doubt.", "ωB97M-V": 153.4, "PBE0-D3(BJ)": 123.3, "r²SCAN-D4": 89.5, "LC-ωPBE-D3(BJ)": 174.6, "ωB97M-V in C-PCM": 167.3}, {"member": "GeH₂(OH)–GeH₃", "note": "Oxidation in several steps. Its zero leaves out the coming together of HSO₅⁻ and H₃O⁺ from a dilute bath, whose free energy is +20 kJ/mol by ωB97M-V at 1 mol/L, from three waters round each. Its record lists a doubt.", "ωB97M-V": 116.3, "PBE0-D3(BJ)": 94.2, "r²SCAN-D4": 59.1, "LC-ωPBE-D3(BJ)": 138.1, "ωB97M-V in C-PCM": 131.2}, {"member": "GeH(OH)₂–GeH₃", "note": "Oxidation in several steps. Its zero leaves out the coming together of HSO₅⁻ and H₃O⁺ from a dilute bath, whose free energy is +20 kJ/mol by ωB97M-V at 1 mol/L, from three waters round each. Its record lists a doubt.", "ωB97M-V": 98.9, "PBE0-D3(BJ)": 77.3, "r²SCAN-D4": 47.3, "LC-ωPBE-D3(BJ)": 121.2, "ωB97M-V in C-PCM": 110.4}], "agreement": {"margin": 4.0, "all methods": {"on_each_member's_sign": {"agree": 3, "disagree": 0}, "on_each_pair's_order": {"agree": 3, "disagree": 0}}, "PBE0-D3(BJ) against ωB97M-V": {"on_each_member's_sign": {"agree": 3, "disagree": 0}, "on_each_pair's_order": {"agree": 3, "disagree": 0}, "mean_difference": -24.6, "mean_absolute_difference_as_percent_of_the_mean_size": 20.0, "mean_absolute_difference_in_changes_between_members_as_percent_of_their_mean_size": 15.6}, "r²SCAN-D4 against ωB97M-V": {"on_each_member's_sign": {"agree": 3, "disagree": 0}, "on_each_pair's_order": {"agree": 3, "disagree": 0}, "mean_difference": -57.6, "mean_absolute_difference_as_percent_of_the_mean_size": 46.9, "mean_absolute_difference_in_changes_between_members_as_percent_of_their_mean_size": 22.6}, "LC-ωPBE-D3(BJ) against ωB97M-V": {"on_each_member's_sign": {"agree": 3, "disagree": 0}, "on_each_pair's_order": {"agree": 3, "disagree": 0}, "mean_difference": 21.8, "mean_absolute_difference_as_percent_of_the_mean_size": 17.7, "mean_absolute_difference_in_changes_between_members_as_percent_of_their_mean_size": 2.0}, "ωB97M-V in C-PCM against ωB97M-V": {"on_each_member's_sign": {"agree": 3, "disagree": 0}, "on_each_pair's_order": {"agree": 3, "disagree": 0}, "mean_difference": 13.4, "mean_absolute_difference_as_percent_of_the_mean_size": 10.9, "mean_absolute_difference_in_changes_between_members_as_percent_of_their_mean_size": 6.2}}}, {"quantity": "the path's highest free energy above the separate reactants at 25 °C, in kJ/mol", "methods_and_checks": ["Each cluster is a free molecule, whose name gives the bond that breaks after a dash, or as atoms 1 and 2 of its SMILES, and one step's rate isn't a film's etch rate. The functionals' values are def2-TZVPD single points by PySCF 2.15.1, in SMD water unless another continuum is named, on B3LYP-D4's structures, which a learned potential proposed, and with B3LYP-D4's vibrations. Any CCSD(T) is Psi4 1.11's DLPNO, with MP2's correction to the basis limit and ωB97M-V's solvation. The separate reactants are the cluster alone, and the etchant with its waters, each at 1 mol/L but for water, which is pure. Every method's barrier is along the path whose top is the lowest found by ωB97M-V, though it may start from a minimum beside that path, and every method's highest free energy is on that same path, which needn't be the lowest by the other methods. These calculations missed their check against measurements. ωB97M-V's barriers are 13 kJ/mol (17%) off on average for molecules in water, and order 49 of 53 clearly different pairs rightly, but its differences are about as far off as the measured ones are large. Against films' etch rates it's 27 kJ/mol (30%) off for Si, Ge and their compounds, and 44 (54%) too low for metals' oxides. It orders only 24 of 35 clear pairs of films rightly, and wrongly makes nitride faster than silica in dilute HF, and Ge slower than Si in H₂O₂.", "In our oxidations by peroxides, ωB97M-V is on average 14 kJ/mol (about 12% of the barrier) above CCSD(T) at 100 highest saddles whose O–O is over 1.7 Å, by up to 49, but on average level with it at 292 shorter ones. So a barrier with a long O–O is probably too high, and its choice between two mechanisms with unlike O–O lengths is unreliable.", "The products' complex is the lowest oxidised form that was found, which may lie further steps beyond the last saddle.", "The etchant's parts start together, and the cost of bringing them together from a dilute bath is left out."], "members": [{"member": "GeH₃–GeH₃", "ωB97M-V": 153.4, "PBE0-D3(BJ)": 123.3, "r²SCAN-D4": 89.5, "LC-ωPBE-D3(BJ)": 174.6, "ωB97M-V in C-PCM": 167.3}, {"member": "GeH₂(OH)–GeH₃", "ωB97M-V": 116.3, "PBE0-D3(BJ)": 94.2, "r²SCAN-D4": 59.1, "LC-ωPBE-D3(BJ)": 138.1, "ωB97M-V in C-PCM": 131.2}, {"member": "GeH(OH)₂–GeH₃", "ωB97M-V": 98.9, "PBE0-D3(BJ)": 77.3, "r²SCAN-D4": 47.3, "LC-ωPBE-D3(BJ)": 121.2, "ωB97M-V in C-PCM": 110.4}], "agreement": {"margin": 4.0, "all methods": {"on_each_member's_sign": {"agree": 3, "disagree": 0}, "on_each_pair's_order": {"agree": 3, "disagree": 0}}, "PBE0-D3(BJ) against ωB97M-V": {"on_each_member's_sign": {"agree": 3, "disagree": 0}, "on_each_pair's_order": {"agree": 3, "disagree": 0}, "mean_difference": -24.6, "mean_absolute_difference_as_percent_of_the_mean_size": 20.0, "mean_absolute_difference_in_changes_between_members_as_percent_of_their_mean_size": 15.6}, "r²SCAN-D4 against ωB97M-V": {"on_each_member's_sign": {"agree": 3, "disagree": 0}, "on_each_pair's_order": {"agree": 3, "disagree": 0}, "mean_difference": -57.6, "mean_absolute_difference_as_percent_of_the_mean_size": 46.9, "mean_absolute_difference_in_changes_between_members_as_percent_of_their_mean_size": 22.6}, "LC-ωPBE-D3(BJ) against ωB97M-V": {"on_each_member's_sign": {"agree": 3, "disagree": 0}, "on_each_pair's_order": {"agree": 3, "disagree": 0}, "mean_difference": 21.8, "mean_absolute_difference_as_percent_of_the_mean_size": 17.7, "mean_absolute_difference_in_changes_between_members_as_percent_of_their_mean_size": 2.0}, "ωB97M-V in C-PCM against ωB97M-V": {"on_each_member's_sign": {"agree": 3, "disagree": 0}, "on_each_pair's_order": {"agree": 3, "disagree": 0}, "mean_difference": 13.4, "mean_absolute_difference_as_percent_of_the_mean_size": 10.9, "mean_absolute_difference_in_changes_between_members_as_percent_of_their_mean_size": 6.2}}}, {"quantity": "the free energy of the whole reaction with the neutral reagent, between separate molecules with no explicit water at 25 °C, in kJ/mol", "methods_and_checks": ["Each cluster is a free molecule, whose name gives the bond that breaks after a dash, or as atoms 1 and 2 of its SMILES, and one step's rate isn't a film's etch rate. The functionals' values are def2-TZVPD single points by PySCF 2.15.1, in SMD water unless another continuum is named, on B3LYP-D4's structures, which a learned potential proposed, and with B3LYP-D4's vibrations. Any CCSD(T) is Psi4 1.11's DLPNO, with MP2's correction to the basis limit and ωB97M-V's solvation. The separate reactants are the cluster alone, and the etchant with its waters, each at 1 mol/L but for water, which is pure.", "Against eight measured equilibria, ωB97M-V's net reactions are 28 kJ/mol (109%) too favourable for the four in which HF replaces a borate's OH, and 6 (47%) off on average for the rest."], "members": [{"member": "GeH₃–GeH₃", "ωB97M-V": -368.8, "PBE0-D3(BJ)": -352.4, "r²SCAN-D4": -353.8, "LC-ωPBE-D3(BJ)": -370.3, "CCSD(T)": -373.1, "ωB97M-V in C-PCM": -362.3}, {"member": "GeH₂(OH)–GeH₃", "ωB97M-V": -392.9, "PBE0-D3(BJ)": -376.2, "r²SCAN-D4": -378.9, "LC-ωPBE-D3(BJ)": -394.7, "CCSD(T)": -397.9, "ωB97M-V in C-PCM": -388.8}, {"member": "GeH(OH)₂–GeH₃", "ωB97M-V": -396.0, "PBE0-D3(BJ)": -379.1, "r²SCAN-D4": -382.0, "LC-ωPBE-D3(BJ)": -398.4, "CCSD(T)": -401.2, "ωB97M-V in C-PCM": -395.3}], "agreement": {"margin": 4.0, "all methods": {"on_each_member's_sign": {"agree": 3, "disagree": 0}, "on_each_pair's_order": {"agree": 2, "disagree": 0, "too_close_to_tell": 1}}, "PBE0-D3(BJ) against ωB97M-V": {"on_each_member's_sign": {"agree": 3, "disagree": 0}, "on_each_pair's_order": {"agree": 2, "disagree": 0, "too_close_to_tell": 1}, "mean_difference": 16.7, "mean_absolute_difference_as_percent_of_the_mean_size": 4.3, "mean_absolute_difference_in_changes_between_members_as_percent_of_their_mean_size": 1.8}, "r²SCAN-D4 against ωB97M-V": {"on_each_member's_sign": {"agree": 3, "disagree": 0}, "on_each_pair's_order": {"agree": 2, "disagree": 0, "too_close_to_tell": 1}, "mean_difference": 14.3, "mean_absolute_difference_as_percent_of_the_mean_size": 3.7, "mean_absolute_difference_in_changes_between_members_as_percent_of_their_mean_size": 3.7}, "LC-ωPBE-D3(BJ) against ωB97M-V": {"on_each_member's_sign": {"agree": 3, "disagree": 0}, "on_each_pair's_order": {"agree": 2, "disagree": 0, "too_close_to_tell": 1}, "mean_difference": -1.9, "mean_absolute_difference_as_percent_of_the_mean_size": 0.5, "mean_absolute_difference_in_changes_between_members_as_percent_of_their_mean_size": 3.3}, "CCSD(T) against ωB97M-V": {"on_each_member's_sign": {"agree": 3, "disagree": 0}, "on_each_pair's_order": {"agree": 2, "disagree": 0, "too_close_to_tell": 1}, "mean_difference": -4.83, "mean_absolute_difference_as_percent_of_the_mean_size": 1.3, "mean_absolute_difference_in_changes_between_members_as_percent_of_their_mean_size": 3.3}, "ωB97M-V in C-PCM against ωB97M-V": {"on_each_member's_sign": {"agree": 3, "disagree": 0}, "on_each_pair's_order": {"agree": 2, "disagree": 0, "too_close_to_tell": 1}, "mean_difference": 3.77, "mean_absolute_difference_as_percent_of_the_mean_size": 1.0, "mean_absolute_difference_in_changes_between_members_as_percent_of_their_mean_size": 21.3}}}]}